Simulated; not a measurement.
{"reaction": "[MoO₃(OH)]⁻ + C₂H₂O₄ ⇌ [MoO₂(C₂O₄)(OH)(H₂O)]⁻", "what": "Exchange of hydroxide, oxide or water for C₂H₂O₄, to give Mo(VI) with 1 × oxalate, at a net charge of −1", "ligand": {"name": "oxalate", "as_a_neutral_molecule": "C₂H₂O₄", "SMILES_without_its_movable_protons,_and_with_its_donors_numbered": "[O-:1]C(=[O:2])C([O-:3])=[O:4]"}, "about": "An equilibrium in water at 25 °C and infinite dilution, of the sort that decides what wet etches, cleans and polishes dissolve and keep in solution. A complex here has one central atom, and is given in its lowest form found, with whatever number of bound waters that has. Ions and ligands are crossed to fill series, so many of these species would really precipitate, polymerise or react further, or form too slowly to be seen, and none of that is considered.", "series": ["Exchange of hydroxide, oxide or water for C₂H₂O₄, to give M(VI) with 1 × oxalate, at a net charge of −1", "Exchange of hydroxide, oxide or water for L, with a charge of 0, to give Mo(VI) with 1 × L, at a net charge of −1", "Exchange of hydroxide, oxide or water for C₂H₂O₄, to give Mo(VI) with n × oxalate, at a net charge of −1", "Exchange of hydroxide, oxide or water for C₂H₂O₄, to give Mo(VI) with 1 × oxalate, at a net charge of q"], "method": {"solvent": "There are two models of the water, both inside a continuum. The fuller one gives each solute 12 explicit outer waters, beyond any that are bound to its centre. The other has no outer waters. The continuum has no hydrogen bonds, and hydrates small or highly charged ions too weakly, so without outer waters a reaction that neutralises charge is often too favourable by many powers of ten.", "structures": "The learned potential OrbMol-v2, with a cheap continuum and corrections from DFT, searched the number of bound waters, the donors, the protons' places, the shape and the conformation. The lowest forms were then relaxed in B3LYP-D4 by PySCF, in C-PCM water with SMD's radii, with def2-SVP on H to F, def2-TZVP on heavier atoms (less the main groups' f functions), and diffuse functions on N, chalcogens and halogens. They were ranked by their free energy in ωB97M-V, the main method, less 8 kJ/mol for each bound water, which is our estimate of its gain from outer waters. The lowest was given outer waters, as were any close second and any likely form with one or two more bound waters, which may last only among outer ones. The lowest of those was then taken, by that method and the potential's vibrations, or by DFT's own where those were in doubt. It's used in every method. The model with no outer waters uses the form from which that cluster was begun, which needn't be its own lowest. Except under its clusters, a species is described below as it is with no outer waters.", "outer_waters": "The learned potential searched about 250 arrangements of the outer waters on that form, and B3LYP-D4 relaxed the whole of the likeliest cluster in which the solute keeps its protons and ligands. Its vibrations are from one-sided differences of DFT's forces, less the potential's estimate of their anharmonic error. A solute X has the chemical potential of X(H₂O)₁₂, less that of (H₂O)₁₂ at a twelfth of the liquid's concentration. One minimum so stands for the liquid's many arrangements. Bound waters may come off as it relaxes, which leaves more than 12 outer ones, and those further ones are subtracted at water's own chemical potential. The solute's conformation isn't searched again among the waters, so it may keep an inner hydrogen bond that they would really open. A free ligand, or an ion with only water's ligands, usually has the mean of two or three independent searches. Any CCSD(T) value with outer waters is ωB97M-V's, plus what CCSD(T) changes in the reaction without them, in which each proton is for this counted as H₃O⁺ less H₂O. There is none if a species has another form among the waters.", "free_energies": "All methods share the terms for nuclear motion: a rigid rotor with B3LYP-D4's unscaled harmonic vibrations, from differences of its forces, with Grimme's free-rotor entropy for modes under about 100 cm⁻¹. Small imaginary wavenumbers, which waters' nearly free turns often give, count as real. The terms include the spin's multiplicity and the symmetry number, which for a complex and its clusters is that of its donors on the nearest ideal polyhedron, halved if it's chiral and its ligand isn't. A linear complex has the whole molecule's, if that is larger. Other forms, conformers and orbital degeneracy aren't counted. Solutes are at 1 mol/L, and water is the pure liquid.", "stand_ins": "So it searched again, with a closed-shell element standing in for the centre, for the forms and outer waters of [MoO₃(OH)]⁻, and for the forms and outer waters of [MoO₂(C₂O₄)(OH)(H₂O)]⁻. DFT relaxed both results with the real element, and the second was taken if it was clearly lower or a new form.", "energies": "Final energies are single points by PySCF, in the def2-TZVPD basis with density fitting, in SMD's continuum of water at 25 °C, with SMD18's radii for Br and I and at least 2 Å for each metal. Elements past Kr have def2's scalar-relativistic core potentials, and there is no other relativity, no spin–orbit coupling and no counterpoise correction. The second continuum is C-PCM, with 1.2 times the van der Waals radii (1.32 Å for H, and at least 2.4 Å for metals) and no surface tensions. The values in a vacuum are on the same structures. There most ions with two or more negative charges don't bind their last electrons, which only the basis holds in. CCSD(T) is a composite estimate of its basis limit in a vacuum, with ωB97M-V's solvation energy added: Hartree–Fock in quadruple zeta, MP2's correlation extrapolated from triple and quadruple zeta (both by PySCF), and Psi4's DLPNO-CCSD(T) less its local MP2 in triple zeta, with its normal cut-offs, but for a tight one on pairs and looser ones on triples. The bases are jun-cc-pV(n+d)Z for H, B to F and Al to Cl, cc-pwCVnZ for the d block, and aug-cc-pwCVnZ less its highest diffuse shell for the heavier p block, with core potentials from Cu on. The d block's outer cores and the heavier p block's d shells are correlated, and other cores are frozen. On 14 small reactions of ours, the local approximation was 0.014 eV (0.6% of their mean size) from canonical CCSD(T) on average, and at most 0.04 eV (3%), and bound every complex a little too weakly. The local approximation can err more for a metal's oxo ions than for other species. On seven such reactions it was within 0.04 eV of canonical CCSD(T) for four, and off by 1.0, 2.2 and 2.3 powers of ten for the rest, the last being for HMnO₄'s pKa with no outer waters, which it puts at −2.0 against the canonical −4.3 (about 50% off).", "water": "With outer waters, a water molecule's chemical potential is the step from (H₂O)₁₂ to (H₂O)₁₃, by the means of about 16 searches of each. Without them, it's that of one molecule in the continuum, at 55.34 mol/L.", "properties": "Charges, spins and Wiberg's bond orders are of ωB97M-V's orbitals in SMD, in intrinsic atomic orbitals that are built on the free atoms' Hartree–Fock orbitals. The frontier levels are that calculation's too, where the lowest empty one is often a diffuse state, and the dipole is about the centre of mass.", "tests": "Of 464 species that were searched again with twice the starts, 13 came out over 14 kJ/mol lower with outer waters, which is 2.5 powers of ten in a constant, and 13 as much higher. The largest fall was 25 kJ/mol. Of 925 searches of outer waters on ions that had several, 1 ended over 25 kJ/mol above their middle one, or the lower of two. Such a stray is left out, but wouldn't be noticed in a complex with a ligand, which nearly always has only one. In 189 reactions with no outer waters, ωB97M-V/def2-QZVPPD was 2.9 kJ/mol from the main method on average (4.2% of their free energies' mean size). In 189 reactions with no outer waters, ωB97M-V by Psi4 was 0.9 kJ/mol from the main method on average (1.3% of their free energies' mean size).", "runs": "The runs below include those on rival forms, whose warnings needn't apply to the forms that are used."}, "results": [{"model": "with 12 outer waters", "equation": "[MoO₃(OH)]⁻ + C₂H₂O₄ ⇌ [MoO₂(C₂O₄)(OH)(H₂O)]⁻", "known_error": "We found too few measured constants of this sort to check it. As a rough guide, this is the check of our binding constants. Against 553 binding constants that were measured, or follow from measured constants, ωB97M-V's values with 12 outer waters were 2.5 powers of ten off on average (50% of their mean size), with a mean error of +1.8.", "scatter": "Independent searches of one solute's outer waters scatter by about 6 kJ/mol, which here is a standard deviation of about 1.3 in the value.", "log₁₀ K of exchange": {"ωB97M-V": 6.3, "PBE0-D3(BJ)": 3.2, "r²SCAN-D4": 4.7, "CCSD(T)": 6.1}, "agreement": "The 4 methods agree in sign, and span 3.1, or 49% of ωB97M-V's value. They share the structures and the model of the water, whose errors aren't in that spread."}, {"model": "with no outer waters", "equation": "[MoO₃(OH)]⁻ + C₂H₂O₄ ⇌ [MoO₂(C₂O₄)(OH)(H₂O)]⁻", "known_error": "We found too few measured constants of this sort to check it. As a rough guide, this is the check of our binding constants. Against 553 binding constants that were measured, or follow from measured constants, ωB97M-V's values with no outer waters were 9.3 powers of ten off on average (185% of their mean size), with a mean error of +9.3.", "log₁₀ K of exchange": {"ωB97M-V": 7.4, "PBE0-D3(BJ)": 5.8, "r²SCAN-D4": 7.7, "LC-ωPBE-D3(BJ)": 7.3, "CCSD(T)": 7.2}, "agreement": "The 5 methods agree in sign, and span 1.9, or 26% of ωB97M-V's value. They share the structures and the model of the water, whose errors aren't in that spread.", "in_another_continuum": {"ωB97M-V in C-PCM": 9.7}}], "free_energy's_parts_kJ_per_mol": {"ωB97M-V energy in a vacuum": -136.2, "ωB97M-V SMD solvation": 51.1, "B3LYP-D4 nuclear motion, with spin and symmetry": 42.9, "total with no outer waters": -42.2, "ωB97M-V change to the model with outer waters": 6.4, "total with 12 outer waters": -35.8}, "species": [{"species": "[MoO₃(OH)]⁻", "spin": "singlet", "coordination_number": 4, "shape": "tetrahedral", "bonds_to_the_centre": [{"donor": "O", "B3LYP-D4_lengths_Å": [1.736, 1.738, 1.738], "ωB97M-V_bond_orders": [1.5, 1.48, 1.48]}, {"donor": "OH", "B3LYP-D4_lengths_Å": [1.916], "ωB97M-V_bond_orders": [0.71]}], "ωB97M-V_charges_e": {"Mo": 1.88, "O, on average": -0.81, "OH": -0.45}, "most_positive_proton": {"on": "O", "ωB97M-V_charge_e": 0.415, "B3LYP-D4_bond_length_Å": 0.972}, "ωB97M-V_levels_eV": {"highest filled": -10.364, "lowest empty": 0.836}, "ωB97M-V_dipole_D": 4.85, "ωB97M-V_SMD_solvation_energy_kJ_per_mol": -283.3, "CCSD_T1_diagnostic": 0.0261, "B3LYP-D4_zero_point_energy_kJ_per_mol": 55.8, "symmetry_number": 3, "searched": {"relaxations by the learned potential": 528, "constitutions ranked by DFT": 25, "forms that DFT began to relax": 13}, "its_clusters_with_outer_waters": [{"hydrogen_bonds_given_to_the_outer_waters": 1, "hydrogen_bonds_taken_from_them": 7, "ωB97M-V_charge_on_them_e": -0.24, "B3LYP-D4_bonds_to_the_centre_Å": {"O": [1.742, 1.743, 1.754], "OH": [1.863]}, "ωB97M-V_chemical_potential_less_that_with_no_outer_waters_kJ_per_mol": 3.2}, {"hydrogen_bonds_given_to_the_outer_waters": 1, "hydrogen_bonds_taken_from_them": 6, "ωB97M-V_charge_on_them_e": -0.2, "B3LYP-D4_bonds_to_the_centre_Å": {"O": [1.74, 1.747, 1.747], "OH": [1.873]}, "ωB97M-V_chemical_potential_less_that_with_no_outer_waters_kJ_per_mol": 5.3}, {"hydrogen_bonds_given_to_the_outer_waters": 1, "hydrogen_bonds_taken_from_them": 6, "ωB97M-V_charge_on_them_e": -0.19, "B3LYP-D4_bonds_to_the_centre_Å": {"O": [1.739, 1.747, 1.748], "OH": [1.872]}, "ωB97M-V_chemical_potential_less_that_with_no_outer_waters_kJ_per_mol": 5.3}]}, {"species": "C₂H₂O₄", "spin": "singlet", "the_ligands'_movable_protons_are_on": {"carboxyl O": 2}, "most_positive_proton": {"on": "O", "ωB97M-V_charge_e": 0.444, "B3LYP-D4_bond_length_Å": 0.978}, "ωB97M-V_most_negative_donor's_charge_e": -0.55, "ωB97M-V_levels_eV": {"highest filled": -10.83, "lowest empty": 0.26}, "ωB97M-V_dipole_D": 4.28, "ωB97M-V_SMD_solvation_energy_kJ_per_mol": -45.9, "CCSD_T1_diagnostic": 0.0162, "B3LYP-D4_zero_point_energy_kJ_per_mol": 126.8, "symmetry_number": 1, "searched": {"relaxations by the learned potential": 176, "constitutions ranked by DFT": 1, "forms that DFT began to relax": 4}, "its_clusters_with_outer_waters": [{"hydrogen_bonds_given_to_the_outer_waters": 2, "hydrogen_bonds_taken_from_them": 3, "ωB97M-V_charge_on_them_e": 0.19, "ωB97M-V_chemical_potential_less_that_with_no_outer_waters_kJ_per_mol": -1.9}, {"hydrogen_bonds_given_to_the_outer_waters": 2, "hydrogen_bonds_taken_from_them": 2, "ωB97M-V_charge_on_them_e": 0.16, "ωB97M-V_chemical_potential_less_that_with_no_outer_waters_kJ_per_mol": -6.9}, {"hydrogen_bonds_given_to_the_outer_waters": 2, "hydrogen_bonds_taken_from_them": 4, "ωB97M-V_charge_on_them_e": 0.23, "ωB97M-V_chemical_potential_less_that_with_no_outer_waters_kJ_per_mol": -8.8}]}, {"species": "[MoO₂(C₂O₄)(OH)(H₂O)]⁻", "spin": "singlet", "coordination_number": 6, "shape": "distorted octahedral", "opposite_each_other": ["H₂O and O", "O and carboxyl O of C₂O₄", "OH and carboxyl O of C₂O₄"], "bonds_to_the_centre": [{"donor": "carboxyl O of C₂O₄", "B3LYP-D4_lengths_Å": [2.073, 2.166], "ωB97M-V_bond_orders": [0.45, 0.33]}, {"donor": "O", "B3LYP-D4_lengths_Å": [1.701, 1.708], "ωB97M-V_bond_orders": [1.75, 1.72]}, {"donor": "OH", "B3LYP-D4_lengths_Å": [1.904], "ωB97M-V_bond_orders": [0.79]}, {"donor": "H₂O", "B3LYP-D4_lengths_Å": [2.444], "ωB97M-V_bond_orders": [0.15]}], "ωB97M-V_charges_e": {"Mo": 1.88, "C₂O₄": -1.38, "O, on average": -0.61, "H₂O": 0.1, "OH": -0.39}, "most_positive_proton": {"on": "O", "ωB97M-V_charge_e": 0.429, "B3LYP-D4_bond_length_Å": 0.971}, "ωB97M-V_levels_eV": {"highest filled": -10.136, "lowest empty": -0.044}, "ωB97M-V_dipole_D": 10.39, "ωB97M-V_SMD_solvation_energy_kJ_per_mol": -278.2, "CCSD_T1_diagnostic": 0.0227, "B3LYP-D4_zero_point_energy_kJ_per_mol": 184.2, "symmetry_number": 0.5, "searched": {"relaxations by the learned potential": 1320, "constitutions ranked by DFT": 126, "forms that DFT began to relax": 22}, "other_forms": [{"form": "[MoO₂(C₂O₄)(OH)]⁻", "spin": "singlet", "shape": "trigonal bipyramidal", "donors": {"carboxyl O of C₂O₄": 2, "O": 2, "OH": 1}, "free_energy_above_it_with_no_outer_waters_kJ_per_mol": {"ωB97M-V": 1.9, "PBE0-D3(BJ)": -4.5, "r²SCAN-D4": 2.5, "LC-ωPBE-D3(BJ)": -1.7}}], "B3LYP-D4_harmonic_wavenumbers_cm⁻¹": "60 74 99 112 158 165 183 189 238 244 260 265 297 304 346 373 421 488 541 556 591 617 743 781 853 904 918 976 1281 1391 1579 1708 1735 3754 3756 3833", "B3LYP-D4_atoms_Å": "Mo 0.000 0.000 0.000; O 0.555 1.196 -1.600; C 1.598 0.933 -2.327; O 1.958 1.575 -3.301; C 2.374 -0.320 -1.827; O 1.830 -0.850 -0.788; O 3.382 -0.712 -2.403; O -0.927 1.233 0.733; O -1.098 -0.951 -0.885; O 1.819 1.339 0.931; O 0.379 -1.104 1.504; H 1.578 1.751 1.776; H 2.628 0.835 1.114; H 0.768 -1.979 1.334", "its_clusters_with_outer_waters": [{"hydrogen_bonds_given_to_the_outer_waters": 3, "hydrogen_bonds_taken_from_them": 7, "ωB97M-V_charge_on_them_e": -0.09, "B3LYP-D4_bonds_to_the_centre_Å": {"carboxyl O of C₂O₄": [2.065, 2.151], "O": [1.704, 1.728], "OH": [1.892], "H₂O": [2.363]}, "ωB97M-V_chemical_potential_less_that_with_no_outer_waters_kJ_per_mol": 5.1}], "the_first_cluster's_B3LYP-D4_atoms_Å": "Mo 0.000 0.000 0.000; O 0.994 1.566 -0.907; C 2.280 1.559 -1.056; O 2.937 2.467 -1.545; C 2.928 0.241 -0.554; O 2.052 -0.619 -0.185; O 4.147 0.088 -0.531; O -1.284 1.068 0.444; O -0.539 -0.738 -1.439; O 1.156 0.963 1.822; O -0.120 -1.448 1.211; H 0.562 1.351 2.521; H 1.644 0.246 2.287; H 0.639 -1.604 1.838; O -0.551 3.793 1.037; H -0.822 2.860 0.928; H -1.154 4.148 1.708; O 2.085 -1.454 2.768; H 2.958 -1.665 2.344; H 2.146 -1.746 3.689; O -3.255 -0.291 -5.426; H -2.677 0.101 -4.729; H -3.997 -0.679 -4.940; O -2.809 1.000 2.824; H -2.741 0.020 2.919; H -2.465 1.152 1.922; O -1.557 0.845 -3.576; H -1.994 1.477 -2.943; H -1.151 0.182 -2.984; O -2.392 -1.745 2.806; H -1.592 -1.693 2.236; H -2.077 -2.121 3.641; O -0.423 1.924 3.800; H -0.198 1.475 4.629; H -1.323 1.588 3.559; O 1.229 4.180 -3.068; H 1.845 3.674 -2.499; H 0.926 3.520 -3.738; O -2.636 2.470 -1.696; H -2.089 3.297 -1.713; H -2.297 1.986 -0.918; O 4.448 -1.910 1.473; H 4.455 -1.248 0.746; H 5.236 -1.711 2.002; O -1.029 4.695 -1.556; H -0.208 4.519 -2.078; H -0.798 4.474 -0.625; O 0.336 2.312 -4.898; H -0.323 1.745 -4.423; H 1.050 1.709 -5.152"}], "run_times": ["a search by a learned potential (OrbMol-v2, with a cheap continuum), with single points by B3LYP-D4 in C-PCM water in PySCF, 3 runs (3 to 15 atoms): 18 to 77 s each on 8 vCPUs (AMD EPYC).", "relaxation of the likeliest forms by B3LYP-D4 in C-PCM water, in PySCF, 6 runs (3 to 9 atoms): 17 to 194 s each on 4 vCPUs (AMD EPYC).", "a search by a learned potential (OrbMol-v2, with a cheap continuum), with single points and forces by B3LYP-D4 in C-PCM water in PySCF (15 atoms): 166 s on 8 vCPUs (AMD EPYC).", "a search by a learned potential (OrbMol-v2, with a cheap continuum and a closed-shell stand-in for the centre), with single points by B3LYP-D4 in C-PCM water in PySCF (15 atoms): 79 s on 8 vCPUs (AMD EPYC).", "a search by a learned potential (OrbMol-v2, with a cheap continuum and a closed-shell stand-in for the centre), with single points and forces by B3LYP-D4 in C-PCM water in PySCF (15 atoms): 181 s on 8 vCPUs (AMD EPYC).", "vibrations by B3LYP-D4 in C-PCM water, in PySCF, 3 runs (3 to 8 atoms): 5 to 92 s each on 4 vCPUs (AMD EPYC).", "def2-TZVPD single points in PySCF, in four functionals in SMD water, and in ωB97M-V also in C-PCM and a vacuum, 11 runs (3 to 17 atoms): 11 to 843 s each on 4 vCPUs (AMD EPYC).", "a search for forms with more bound waters by a learned potential (OrbMol-v2, with a cheap continuum), with single points by B3LYP-D4 in C-PCM water in PySCF, 2 runs (12 to 17 atoms): 43 to 51 s each on 8 vCPUs (AMD EPYC).", "a search of outer waters by a learned potential (OrbMol-v2, with a cheap continuum), 7 runs (42 to 50 atoms): 614 to 1,112 s each on 32 vCPUs (AMD EPYC).", "relaxation with outer waters by B3LYP-D4 in C-PCM water, in PySCF, 11 runs (42 to 50 atoms): 292 to 1,982 s each on 16 vCPUs (AMD EPYC, Intel Xeon).", "a search of outer waters by a learned potential (OrbMol-v2, with a cheap continuum), with a closed-shell stand-in for the centre, 4 runs (42 to 50 atoms): 408 to 1,241 s each on 32 vCPUs (AMD EPYC, Intel Xeon).", "vibrations with outer waters by B3LYP-D4 in C-PCM water, in PySCF, 8 runs (42 to 50 atoms): 1,257 to 2,836 s each on 32 vCPUs (AMD EPYC, Intel Xeon).", "def2-TZVPD single points in PySCF, in three functionals in SMD water, 6 runs (42 to 44 atoms): 581 to 722 s each on 16 vCPUs (AMD EPYC, Intel Xeon).", "a search by a learned potential (OrbMol-v2, with a cheap continuum), with single points by B3LYP-D4 in C-PCM water in PySCF (20 atoms): 224 s on 16 vCPUs (AMD EPYC).", "relaxation of the likeliest forms by B3LYP-D4 in C-PCM water, in PySCF, 4 runs (14 to 17 atoms): 181 to 517 s each on 8 vCPUs (AMD EPYC, Intel Xeon).", "a search by a learned potential (OrbMol-v2, with a cheap continuum), with single points and forces by B3LYP-D4 in C-PCM water in PySCF, 2 runs (20 atoms): 280 to 547 s each on 16 vCPUs (AMD EPYC, Intel Xeon).", "a search by a learned potential (OrbMol-v2, with a cheap continuum and a closed-shell stand-in for the centre), with single points by B3LYP-D4 in C-PCM water in PySCF (20 atoms): 272 s on 16 vCPUs (AMD EPYC).", "a search by a learned potential (OrbMol-v2, with a cheap continuum and a closed-shell stand-in for the centre), with single points and forces by B3LYP-D4 in C-PCM water in PySCF, 2 runs (20 atoms): 278 to 470 s each on 16 vCPUs (AMD EPYC, Intel Xeon).", "vibrations by B3LYP-D4 in C-PCM water, in PySCF, 2 runs (11 to 14 atoms): 132 to 262 s each on 16 vCPUs (AMD EPYC).", "def2-TZVPD single points in PySCF, in three functionals in SMD water (50 atoms): 905 s on 32 vCPUs (Intel Xeon)."]}